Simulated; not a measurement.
{"formula": "Rb2CaH4", "space_group": "I4/mmm", "property": "shifts of the vibrations at Γ with pressure", "method": {"name": "harmonic modes at Γ, from force constants by perturbation theory in r²SCAN, in cells with 2% less and more volume, with the shape and atoms relaxed", "program": "The DFT code, with our own scripts for the modes and their slopes", "known_error": "In our tests on 14 insulators without moments, half of 62 measured slopes, all under 10 cm⁻¹ per GPa, were met within 0.4, and nine in ten within 1.1."}, "notes": ["A Grüneisen parameter is −d ln ν/d ln V, and a slope is that times the frequency over the bulk modulus, both at zero pressure and 0 K.", "In our tests, two codes' Grüneisen parameters differed by up to 0.15 for lines above 170 cm⁻¹, and mostly by up to 0.4 for those from 90 to 150, and none under 90 was compared. For a line near 90 cm⁻¹ that pressure softens fast, they were −5.9 and −4.4.", "Polar modes are taken at their transverse frequencies.", "The remaining notes are on the crystal's structure and ground state.", "The gap in r²SCAN is typically 20 to 30% too narrow, by our tests."], "structure": {"cell": {"a": 4.481, "c": 14.778}, "sites": [["Rb", "4e", 0, 0, 0.3524], ["Ca", "2a", 0, 0, 0], ["H", "4c", 0, 0.5, 0], ["H", "4e", 0, 0, 0.1558]], "relaxed_in": "r²SCAN", "starting_structure": "a measured one, of the deuterated compound, from the Crystallography Open Database"}, "values": {"highest_mode_slope_cm-1_per_GPa": 82.1, "highest_mode_gruneisen_parameter": 1.34, "least_gruneisen_parameter_of_modes_from_50_cm-1": 0.03, "modes": [{"frequency_cm-1": 59, "symmetry": "Eg", "allowed_in": "Raman", "gruneisen_parameter": 1.4, "slope_cm-1_per_GPa": 4.4, "kinetic_energy_and_motion": "Rb 100%"}, {"frequency_cm-1": 92, "symmetry": "A1g", "allowed_in": "Raman", "gruneisen_parameter": 1.5, "slope_cm-1_per_GPa": 7.3, "kinetic_energy_and_motion": "Rb 100%"}, {"frequency_cm-1": 116, "symmetry": "Eu", "allowed_in": "infrared", "gruneisen_parameter": 1.4, "slope_cm-1_per_GPa": 8.2, "kinetic_energy_and_motion": "Ca 75%, Rb 20%"}, {"frequency_cm-1": 131, "symmetry": "A2u", "allowed_in": "infrared", "gruneisen_parameter": 1.9, "slope_cm-1_per_GPa": 13.0, "kinetic_energy_and_motion": "Ca 75%, Rb 20%"}, {"frequency_cm-1": 391, "symmetry": "Eu", "allowed_in": "infrared", "gruneisen_parameter": 0.75, "slope_cm-1_per_GPa": 15.5, "kinetic_energy_and_motion": "H 99%"}, {"frequency_cm-1": 451, "symmetry": "Eg", "allowed_in": "Raman", "gruneisen_parameter": 0.7, "slope_cm-1_per_GPa": 16.6, "kinetic_energy_and_motion": "H 100%"}, {"frequency_cm-1": 472, "symmetry": "B2u", "allowed_in": "neither Raman nor infrared", "gruneisen_parameter": 0.03, "slope_cm-1_per_GPa": 0.8, "kinetic_energy_and_motion": "H 100%"}, {"frequency_cm-1": 474, "symmetry": "Eu", "allowed_in": "infrared", "gruneisen_parameter": 0.21, "slope_cm-1_per_GPa": 5.3, "kinetic_energy_and_motion": "H 96%"}, {"frequency_cm-1": 598, "symmetry": "A2u", "allowed_in": "infrared", "gruneisen_parameter": 0.23, "slope_cm-1_per_GPa": 7.2, "kinetic_energy_and_motion": "H 94%"}, {"frequency_cm-1": 858, "symmetry": "A2u", "allowed_in": "infrared", "gruneisen_parameter": 1.19, "slope_cm-1_per_GPa": 53.9, "kinetic_energy_and_motion": "H 99%; stretches Ca–H"}, {"frequency_cm-1": 960, "symmetry": "A1g", "allowed_in": "Raman", "gruneisen_parameter": 0.95, "slope_cm-1_per_GPa": 48.1, "kinetic_energy_and_motion": "H 100%; stretches Ca–H"}, {"frequency_cm-1": 1162, "symmetry": "Eu", "allowed_in": "infrared", "gruneisen_parameter": 1.34, "slope_cm-1_per_GPa": 82.1, "kinetic_energy_and_motion": "H 98%; stretches Ca–H"}], "bulk_modulus_GPa": 19, "percent_change_of_axes_for_1_percent_of_volume": {"a": 0.32, "c": 0.36}}, "ground_state": {"method": "r²SCAN", "program": "dft", "energy_above_hull_meV_per_atom": 4, "magnetic_order": "none"}, "notes_on_the_results": {"notes": ["A separate calculation of its harmonic spectrum, by frozen waves, found no imaginary mode at its own wavevectors."]}, "run_times": {"this_property": ["r²SCAN relaxation in a fixed cell, 5 runs (7 atoms, 243 k-points): from 10 s (2 steps) to 14 s (3 steps) on 4 vCPUs (AMD EPYC), summing to 57 s.", "r²SCAN DFPT Γ-point phonons with their ground state, 3 runs (7 atoms, 75 k-points): 18 s each on 4 vCPUs (Intel Xeon), summing to 54 s.", "Together these used 7.4 vCPU-minutes."]}}